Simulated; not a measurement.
{"formula": "Mn4AuGeN2", "space_group": "P-6m2", "property": "magnetic ground state among collinear orders", "method": {"name": "r²SCAN", "program": "dft", "known_error": "On metals of V to Ni other than oxides and halides in our tests, it told rightly whether a magnet has a net moment or is an antiferromagnet in 82 of 96, made strong magnets' net moments 14% too large on average, and gave moments to 13 of 22 that have no magnetic order. Its competing phases and elements may have used any of our builds. Put on one zero, their energies agreed within 0.13 meV per atom in nine of ten, but about one magnetic run in fifty ended in another state."}, "notes": ["The moments are spins alone, and a site's is that within a sphere whose radius is about 0.4 of its atom's shortest bond.", "A label such as Mn1 counts that element's sites, in the structure's order.", "The values with spin–orbit coupling rest on a further run, with no atom moved and the spins started along c. All the others leave it out.", "Plain r²SCAN's moments in the antiferromagnetic metals that we tested were about right where the measured ones are large, but 1 to 2 μB too high where those are about 2 μB or less. Plain r²SCAN also gives moments, small or large, to many metals that have no magnetic order.", "r²SCAN's large moments on Mn made several metals' volumes over 5% too large in our tests."], "caution": "Some of these results are doubtful; see the notes after them.", "structure": {"cell": {"a": 2.998, "c": 12.982}, "sites": [["Mn", "2g", 0, 0, 0.3441], ["Mn", "2h", "1/3", "2/3", 0.1691], ["Au", "1a", 0, 0, 0], ["Ge", "1d", "1/3", "2/3", 0.5], ["N", "2i", "2/3", "1/3", 0.2565]], "relaxed_in": "r²SCAN", "starting_structure": "a calculated one from the Open Quantum Materials Database"}, "values": {"magnetic_order": "antiferromagnetic", "kind_of_order_is_decided_in_this_method": true, "net_moment_μB_per_formula_unit": 0.0, "site_moments_μB": {"Mn1": [3.22, -3.22], "Mn2": [3.4, -3.4], "Ge": [0.09, -0.09]}, "with_spin_orbit": {"sizes_of_spin_moments_μB": {"Mn": {"from": 3.22, "to": 3.4}}}, "without_it_on_the_same_k_points": {"sizes_of_spin_moments_μB": {"Mn": {"from": 3.22, "to": 3.4}}}, "list_of_orders": [{"order": "the ground state's order (spins opposed in 2/3 of the Mn1–Mn2 pairs at 2.87 Å, none of the Mn1–Mn1 pairs at 4.03 Å, none of the Mn1–Mn2 pairs at 4.13 Å and none of the Mn2–Mn2 pairs at 4.35 Å)", "energy_meV_per_magnetic_atom": -250}, {"order": "spins opposed in 1/3 of the Mn1–Mn2 pairs at 2.87 Å, none of the Mn1–Mn1 pairs at 4.03 Å, all of the Mn1–Mn2 pairs at 4.13 Å and none of the Mn2–Mn2 pairs at 4.35 Å", "energy_meV_per_magnetic_atom": -237}, {"order": "spins opposed in 2/3 of the Mn1–Mn2 pairs at 2.87 Å, none of the Mn1–Mn1 pairs at 4.03 Å, none of the Mn1–Mn2 pairs at 4.13 Å and all of the Mn2–Mn2 pairs at 4.35 Å", "energy_meV_per_magnetic_atom": -231}, {"order": "parallel spins", "energy_meV_per_magnetic_atom": 0}]}, "ground_state": {"method": "r²SCAN", "program": "dft", "energy_above_hull_meV_per_atom": 61}, "notes_on_the_results": {"notes": ["By their coarse meshes of k-points, the list's energies can be several meV off.", "Spins are opposed in 2/3 of the Mn1–Mn2 pairs at 2.86 Å and in 2/3 of the Mn1–Mn1 pairs at 3.00 Å. The spins form alternating (110) layers, 1.5 Å apart. The pairs that N bridges at over 140° are Mn–N–Mn at 4.14 Å (180°), all parallel.", "This is the lowest state found from 18 collinear starts. The list's distances and energies, per Mn, are from rougher runs with fewer k-points, on the structure relaxed from parallel spins. With the two compared states relaxed and with the full k-points, this state lies 270 meV per Mn below parallel spins. The list leaves out further states, from −230 up.", "In its magnetic order, a distortion strains the crystal by up to 0.8% and shifts atoms by up to 0.09 Å, which is averaged out in the structure that is given. Before that averaging, Mn1 has 3 N (1 at 2.00 and 2 at 2.11 Å); Mn2 has 3 N (1 at 2.00 and 2 at 2.11 Å)."]}}